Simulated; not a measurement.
{"formula": "LaCu7O12", "space_group": "Im-3", "property": "surface energy and band edges", "of": {"face": "(2 1 1)", "terminations": ["O, with LaCu (out of LaCu3) at 0.09 Å, O at 0.19 Å, O at 0.51 Å and O at 1.11 Å beneath it as cut", "O, with 2 Cu (out of LaCu3) at 0.60 Å and O at 1.02 Å beneath it as cut"]}, "method": {"name": "r²SCAN on a slab", "program": "dft", "known_error": "We haven't tested such a face's values against measurement."}, "notes": ["The slab was started in the crystal's magnetic order, and no other was tried at the face.", "The surface stress is rough: in our test on one face of a metal, it went from 0.8 to 1.9 N/m with the mesh and the thickness.", "The moments are sizes, for each element's outermost atoms, however deep those lie. Each is within a sphere whose radius is about 0.4 of its atom's shortest bond, so a change in that bond at the face changes the value by that alone.", "The cut isn't flat, but goes round some atoms.", "The cut breaks 15.4 Cu–O (1.85 to 1.96 Å) and 9.2 La–O (2.61 Å) bonds per nm², for the two new faces together.", "The slab's two sides differ, so its energy and stress are their means, and any pair of numbers is in the order of the terminations.", "The slab's atoms weren't shaken in DFT, so any distortion that orders the orbitals at the face may have been missed. In our tests with a U on six faces whose ions have a choice of orbitals, shaking lowered two surface energies, by 12 and 23%.", "The slab is bare and stoichiometric. A learned potential (PET-OMat) chose its cut and starting positions, from which r²SCAN relaxed it, with its middle held. A reconstruction may have been missed.", "The remaining notes are on the crystal's structure and ground state.", "r²SCAN can choose the wrong magnetic order, or give one to a crystal that really has none."], "caution": "Some of these results are doubtful; see the notes after them.", "structure": {"cell": {"a": 7.291}, "sites": [["La", "2a", 0, 0, 0], ["Cu", "6b", 0, 0.5, 0.5], ["Cu", "8c", 0.25, 0.25, 0.25], ["O", "24g", 0, 0.1723, 0.3132]], "relaxed_in": "r²SCAN", "starting_structure": "a calculated one from the Alexandria database", "slab": {"atoms": 160, "thickness_A": 11.9, "surface_cell": {"a": 10.31, "b": 12.63, "gamma": 90.0}}}, "values": {"mean_surface_energy_J_per_m2": 1.39, "ionisation_energy_eV": null, "electron_affinity_eV": null, "work_function_eV": [5.25, 6.41], "mean_tensile_surface_stress_averaged_over_directions_N_per_m": 0.8, "outer_atoms_move_out_from_slab_middle_A": [{"O": -0.06}, {"O": 0.09}], "moment_within_spheres_of_topmost_atoms_μB": [{"Cu": 0.18}, {"Cu": {"least": 0.12, "greatest": 0.59}}], "their_moment_within_spheres_in_the_crystal_μB": [{"Cu": 0.75}, {"Cu": {"least": 0, "greatest": 0.75}}]}, "ground_state": {"method": "r²SCAN", "program": "dft", "energy_above_hull_meV_per_atom": 4, "magnetic_order": "antiferromagnetic"}, "notes_on_the_results": {"notes": ["Those differ slightly, which adds to the error of any difference between the runs, and can by itself fail a check.", "Relaxing forms new Cu–O bonds of 1.96 Å in place of severed ones.", "The slab has next to no gap. That may be because its faces have states of their own or charge passes between them, but also because its d or f electrons have filled other orbitals than in the crystal, so all its values are doubtful.", "A thicker slab gave no result, so no band edges are given, and its other values are from one thin slab alone. A run needed more time or memory than it was given.", "Another cut of this face gives 1.41 J/m², as the mean of its two sides.", "The remaining notes are on the crystal's structure and ground state.", "Without a U, the gap in r²SCAN of a compound with moments on an open d shell can be several times too narrow."]}, "run_times": {"this_property": ["The learned potential PET-OMat, first guess at the structure, which DFT may not use (40 atoms): 13 s on 4 vCPUs (AMD EPYC).", "The learned potential PET-OMat, screening and relaxations of candidate slabs, 5 runs: from 11 s (at most 96 atoms) to 3.3 min (at most 96 atoms, 2 faces) on 16 vCPUs, summing to 11 min.", "r²SCAN single point, 18 runs (spin-polarised): from 36 s (40 atoms, 80 k-points) to 31 min (240 atoms, 9 k-points, cell with vacuum) on 16 vCPUs (AMD EPYC), summing to 2.6 h.", "r²SCAN single point, 8 runs (spin-polarised, cell with vacuum): from 7.1 min (120 atoms, 64 k-points) to 58 min (240 atoms, 30 k-points) on 32 vCPUs, summing to 3.8 h.", "r²SCAN relaxation in a fixed cell, 11 runs (spin-polarised, cell with vacuum): from 3.7 min (80 atoms, 12 k-points, 5 steps) to 19 min (80 atoms, 25 k-points, 9 steps) on 16 vCPUs (AMD EPYC), summing to 2.1 h.", "r²SCAN relaxation in a fixed cell, 4 runs (12 k-points, spin-polarised, cell with vacuum): from 12 min (160 atoms, 5 steps) to 35 min (240 atoms, 8 steps) on 32 vCPUs, summing to 75 min.", "r²SCAN single point with band energies, 2 runs (spin-polarised): 18 s (40 atoms, 54 k-points, bands at 1 k-point) and 17 min (120 atoms, 48 k-points, bands at 14 k-points, cell with vacuum) on 16 vCPUs (AMD EPYC).", "r²SCAN single point with band energies (40 atoms, 3×3×3 k-mesh, bands at 1 k-point, spin-polarised): 22 s on 4 vCPUs (AMD EPYC).", "r²SCAN single point with band energies (120 atoms, 64 k-points, bands at 20 k-points, spin-polarised, cell with vacuum): 23 min on 32 vCPUs (Intel Xeon).", "HSE06 single point with band energies (40 atoms, 3×3×3 k-mesh, bands at 3 k-points, spin-polarised): 80 s on 32 vCPUs (AMD EPYC).", "HSE06 single point (80 atoms, 6 k-points, spin-polarised, cell with vacuum): 46 min on 16 vCPUs (AMD EPYC).", "HSE06 single point, 2 runs (80 atoms, 9 k-points, spin-polarised, cell with vacuum): 11 to 14 min each on 32 vCPUs (AMD EPYC).", "r²SCAN single point, with its SCF unconverged (120 atoms, 16 k-points, spin-polarised, cell with vacuum): 2.1 h on 16 vCPUs (AMD EPYC).", "r²SCAN single point (120 atoms, 16 k-points, spin-polarised, cell with vacuum): 13 h on 32 vCPUs (Intel Xeon).", "r²SCAN single point, out of memory (240 atoms, 30 k-points, spin-polarised, cell with vacuum): 39 s on 16 vCPUs (AMD EPYC).", "Together these used 740 vCPU-hours.", "These runs were for 5 cuts of its faces together."]}}